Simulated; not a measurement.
{"formula": "ZrRh5Si", "space_group": "P4/mmm", "property": "Bader charges", "method": {"name": "r²SCAN, with Bader's analysis of the density", "program": "our DFT code", "known_error": "In our tests on over 100 crystals, our DFT code's and VASP's mean charges of an element differed by 0.01 e in the median, and by about 0.3 e at most, in perchlorates, where our DFT code's match a calculation with all the electrons."}, "notes": ["A Bader charge is not an oxidation state: in a salt it's usually smaller, and in an alloy it also counts how the atoms share the space.", "Our own script averages the atoms' charges, and gives any maximum of the density on a bond between two like atoms of a non-metal or metalloid to those atoms.", "Electrons between the atoms, as in an electride, count as an atom's unless the density has a maximum there."], "values": {"mean_charges_e": {"Zr": 1.74, "Rh": -0.54, "Si": 0.97}, "mean_basin_volumes_Å3": {"Zr": 11.8, "Rh": 16.7, "Si": 9.2}}, "structure": {"cell": {"a": 3.971, "c": 6.619}, "sites": [["Zr", "1a", 0, 0, 0], ["Rh", "1c", 0.5, 0.5, 0], ["Rh", "4i", 0, 0.5, 0.2936], ["Si", "1d", 0.5, 0.5, 0.5]], "relaxed_in": "r²SCAN", "starting_structure": "a calculated one from the Alexandria database"}, "ground_state": {"method": "r²SCAN", "program": "our DFT code", "energy_above_hull_meV_per_atom": 62, "magnetic_order": "none"}, "run_times": {"this_property": ["Our DFT code, r²SCAN single point with Bader charges (7 atoms, 810 k-points): 25 s on 4 vCPUs (Intel Xeon)."]}}